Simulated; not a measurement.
{"formula": "Li4MgCdSn2", "space_group": "P-4m2", "property": "band gap", "method": {"name": "HSE06, without phonons or spin–orbit coupling, but for the values that name the coupling", "program": "dft", "known_error": "In our tests HSE06 closed several narrow gaps, of up to 0.3 eV, and an optical one of 0.75 eV. A zero can also be false where the real crystal has a lower symmetry."}, "caution": "The crystal's structure or ground state is in some doubt; see the notes after the results.", "values": {"band_gap_eV": 0.0, "band_gap_with_spin_orbit_eV": 0.0}, "structure": {"cell": {"a": 4.793, "c": 6.753}, "sites": [["Li", "1a", 0, 0, 0], ["Li", "1c", 0.5, 0.5, 0.5], ["Li", "2g", 0, 0.5, 0.2643], ["Mg", "1b", 0.5, 0.5, 0], ["Cd", "1d", 0, 0, 0.5], ["Sn", "2g", 0, 0.5, 0.7557]], "relaxed_in": "r²SCAN", "starting_structure": "a calculated one from the Open Quantum Materials Database"}, "ground_state": {"method": "r²SCAN", "program": "dft", "energy_above_hull_meV_per_atom": 2, "band_gap_eV": 0.0, "band_gap_with_spin_orbit_eV": 0.0, "magnetic_order": "none"}, "notes_on_the_results": {"notes": ["The bands touch, cross or nearly do, so any gap is under 0.05 eV.", "The band edges aren't followed once the gap has closed, so how far the bands overlap or have crossed is unknown.", "When HSE06 is made self-consistent with spin–orbit coupling, any gap is still under 0.05 eV.", "The remaining notes are on the crystal's structure and ground state.", "The ground state's bands, in r²SCAN, touch or overlap only slightly, and that functional can close a real gap."]}, "run_times": {"this_property": ["HSE06 single point with band energies (8 atoms, 108 k-points, bands at 7 k-points): 12 s on 16 vCPUs (AMD EPYC).", "HSE06+SOC single point with band energies (8 atoms, 108 k-points, bands at 1 k-point): 59 s on 16 vCPUs (AMD EPYC).", "Together these used 19 vCPU-minutes."]}}